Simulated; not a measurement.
{"formula": "CaMg30NbO32", "space_group": "P4/mmm", "property": "relaxed structure and formation energy", "method": {"name": "r²SCAN", "program": "dft", "known_error": "On oxides and halides in our tests, it missed measured formation enthalpies by 0.07 eV per atom and volumes by 1% on average. Its competing phases and elements may have used any of our builds. Put on one zero, their energies agreed within 0.13 meV per atom in nine of ten, but about one magnetic run in fifty ended in another state."}, "notes": ["A learned potential took the relaxation's first steps, and DFT finished it. No distortion of lower symmetry was looked for, except any that an order of spins or orbitals brings, so the crystal may be unstable against one.", "The hull is built from a list of measured and predicted phases of these elements, in the same method. Most of those were relaxed by a learned potential and then loosely by DFT, which in a few left the potential's cell as it was.", "In our tests the cohesive energies of 22 transition metals missed by 0.4 eV per atom on average, and a compound carries its elements' errors in proportion.", "A label such as Mg1 counts that element's sites, in the structure's order.", "The formation energy is relative to fcc Ca, hcp Mg, bcc Nb and O₂ molecules.", "r²SCAN can choose the wrong magnetic order, or give one to a crystal that really has none."], "caution": "Some of these results are doubtful; see the notes after them.", "values": {"formation_energy_eV_per_atom": -2.892, "energy_above_hull_meV_per_atom": 69, "cohesive_energy_eV_per_atom": 5.25, "band_gap_eV": 1.13, "density_g_per_cm3": 3.72, "volume_Å3_per_atom": 9.58, "magnetic_order": "antiferromagnetic", "kind_of_order_is_decided_in_this_method": true, "net_moment_μB_per_formula_unit": 0.0, "dimensions_of_bonding": 3, "is_polar": false, "nearest_neighbours_Å": {"Mg–O": 2.0, "Ca–O": 2.13, "Nb–O": 2.14}, "neighbours": {"Ca": "6 O (2 at 2.13 and 4 at 2.24 Å) [CaO₆ octahedron]", "Mg1, Mg2, Mg3 and Mg4": "6 O at 2.00 to 2.14 Å [MgO₆ octahedron]", "Mg5, Mg6, Mg7 and Mg8": "6 O at 2.08 to 2.16 Å [MgO₆ octahedron, angles 87 to 95°]", "Nb": "6 O (2 at 2.14 and 4 at 2.23 Å) [NbO₆ octahedron]", "O1": "1 Ca at 2.13 Å, 1 Nb at 2.14 Å and 4 Mg at 2.16 Å", "O2, O3, O6, O7 and O8": "6 Mg at 2.08 to 2.14 Å", "O4": "5 Mg (1 at 2.00, 2 at 2.14 and 2 at 2.15 Å) and 1 Ca at 2.24 Å", "O5": "5 Mg (1 at 2.01, 2 at 2.13 and 2 at 2.14 Å) and 1 Nb at 2.23 Å"}, "shortest_distances_of_other_pairs_Å": {"Mg–Mg": 2.96, "Mg–Nb": 3.02, "Ca–Mg": 3.04}, "lowest_mixture_of_other_formulas": [{"formula": "MgO", "space_group": "Fm-3m", "share_of_atoms": 0.938, "formation_energy_eV_per_atom": -2.973, "structure_is_from": "the Materials Project"}, {"formula": "CaNb2O4", "space_group": "Pbcm", "share_of_atoms": 0.036, "formation_energy_eV_per_atom": -2.928, "structure_is_from": "the Materials Project"}, {"formula": "CaO", "space_group": "Fm-3m", "share_of_atoms": 0.021, "formation_energy_eV_per_atom": -3.219, "structure_is_from": "the Materials Project"}, {"formula": "Nb", "share_of_atoms": 0.005}], "energy_above_that_mixture_meV_per_atom": 69}, "structure": {"cell": {"a": 8.481, "c": 8.527}, "sites": [["Ca", "1a", 0, 0, 0], ["Mg", "1c", 0.5, 0.5, 0], ["Mg", "1d", 0.5, 0.5, 0.5], ["Mg", "2e", 0, 0.5, 0.5], ["Mg", "2f", 0, 0.5, 0], ["Mg", "4j", 0.2531, 0.2531, 0], ["Mg", "4k", 0.2521, 0.2521, 0.5], ["Mg", "8s", 0.2548, 0, 0.2506], ["Mg", "8t", 0.2505, 0.5, 0.2502], ["Nb", "1b", 0, 0, 0.5], ["O", "2g", 0, 0, 0.2494], ["O", "2h", 0.5, 0.5, 0.2502], ["O", "4i", 0, 0.5, 0.2507], ["O", "4l", 0.2638, 0, 0], ["O", "4m", 0.2632, 0, 0.5], ["O", "4n", 0.2526, 0.5, 0], ["O", "4o", 0.252, 0.5, 0.5], ["O", "8r", 0.2498, 0.2498, 0.2502]], "relaxed_in": "r²SCAN", "before_relaxation": {"source": "a calculated one from the Materials Project", "space_group": "P4/mmm", "cell": {"a": 8.581, "c": 8.631}, "sites": [["Ca", "1a", 0, 0, 0], ["Mg", "1c", 0.5, 0.5, 0], ["Mg", "1d", 0.5, 0.5, 0.5], ["Mg", "2e", 0, 0.5, 0.5], ["Mg", "2f", 0, 0.5, 0], ["Mg", "4j", 0.2529, 0.2529, 0], ["Mg", "4k", 0.2519, 0.2519, 0.5], ["Mg", "8s", 0.2546, 0, 0.2507], ["Mg", "8t", 0.2503, 0.5, 0.2501], ["Nb", "1b", 0, 0, 0.5], ["O", "2g", 0, 0, 0.2493], ["O", "2h", 0.5, 0.5, 0.2502], ["O", "4i", 0, 0.5, 0.2508], ["O", "4l", 0.2638, 0, 0], ["O", "4m", 0.2631, 0, 0.5], ["O", "4n", 0.2525, 0.5, 0], ["O", "4o", 0.2519, 0.5, 0.5], ["O", "8r", 0.2497, 0.2497, 0.2501]]}}, "notes_on_the_results": {"notes": ["Through its 6 O, Ca shares edges with 12 Mg, and corners with 4 Mg and 2 Nb. Through its 6 O, each Mg shares edges with 0 to 1 Ca, 10 to 12 Mg and 0 to 1 Nb, and corners with 0 to 2 Ca, 4 to 6 Mg (Mg–O–Mg 175 to 180°) and 0 to 2 Nb. Through its 6 O, Nb shares edges with 12 Mg, and corners with 2 Ca and 4 Mg.", "Another structure of this formula, one from the Materials Project in space group P4/mmm too, lies 3 meV per atom below the crystal, which counts as a tie, and has nearly the same volume.", "The spins lie 8.5 Å or more apart and hardly couple, so they would be paramagnetic at all but the lowest temperatures.", "Whether the band gap is direct is left open, since the calculated cell, of 128 atoms, is nearly 64 copies of a smaller one, whose bands it folds together.", "Without a U, the gap in r²SCAN of a compound with moments on an open d shell can be several times too narrow."]}, "run_times": {"relaxation_and_ground_state": ["The learned potential PET-MAD, first guess at the structure, which DFT may not use (64 atoms): 15 s on 4 vCPUs (AMD EPYC).", "r²SCAN single point, 12 runs (spin-polarised): from 16 s (64 atoms, 3×3×3 k-mesh) to 3.4 min (128 atoms, 75 k-points) on 16 vCPUs, summing to 10 min.", "r²SCAN single point (64 atoms, 3×3×3 k-mesh, light settings): 23 s on 4 vCPUs (Intel Xeon).", "r²SCAN relaxation (64 atoms, 36 k-points, spin-polarised, 5 steps): 51 s on 16 vCPUs (Intel Xeon).", "r²SCAN single point with band energies, 2 runs (128 atoms, 75 k-points, spin-polarised): 98 s (bands at 29 k-points) and 7.7 min (bands at 47 k-points) on 16 vCPUs.", "r²SCAN single point, 2 runs (64 atoms, 150 k-points, spin-polarised): 3.1 to 3.5 min each on 16 vCPUs (Intel Xeon).", "r²SCAN relaxation, 2 runs (64 atoms, spin-polarised): 89 s (3×3×3 k-mesh, 4 steps) and 93 s (36 k-points, 5 steps) on 16 vCPUs.", "Together these used 8.1 vCPU-hours."]}}